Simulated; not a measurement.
{"formula": "KCu4AsS4", "space_group": "P2_1", "property": "point defect", "of": {"defect": "Ge on As's site"}, "method": {"name": "HSE06 supercell at one k-point, with the atoms held where r²SCAN left them after a search in PBEsol, and corrected for its size", "program": "VASP 6.6.1, with our DFT code for the band gap and the permittivities, and pydefect 0.10.1 for the correction"}, "notes": ["Charges from +1 to −1 were calculated, in a supercell of 80 atoms whose images lie 12.1 Å apart. There, at one mean-value k-point, away from Γ, VASP relaxed ten defect structures with PBEsol, and then, with r²SCAN, the best at each charge that the defect held. A relaxation stops, often at its first step in the second functional, once it is predicted to gain under 4 meV more in the first or 8 meV in the second, and that gain is counted. One that runs out of steps may have up to 50 meV left. The size correction (after Kumagai and Oba) uses a static permittivity of 9.0 to 13.6 by axis.", "Only the nearest neighbours are listed, so longer bonds may be left out.", "The remaining notes are on the crystal's structure and ground state.", "r²SCAN puts Cu's and Ag's filled d levels too high, so such a compound's gap is typically 0.6 to 1.1 eV too narrow, and can close."], "caution": "Some of these results are doubtful; see the notes after them.", "values": {"host_band_gap_eV": 2.25, "stable_charges": [0, -1], "transition_levels": [{"charges": "0/-1", "above_valence_band_eV": null, "below_conduction_band_eV": null}]}, "structure": {"cell": {"a": 6.498, "b": 6.388, "c": 9.571, "beta": 102.97}, "sites": [["K", "2a", 0.1749, 0, 0.1363], ["Cu", "2a", 0.1347, 0.4907, 0.3889], ["Cu", "2a", 0.2065, 0.143, 0.5462], ["Cu", "2a", 0.4242, 0.1156, 0.8739], ["Cu", "2a", 0.48, 0.8543, 0.514], ["As", "2a", 0.3014, 0.6392, 0.7474], ["S", "2a", 0.0375, 0.4421, 0.6017], ["S", "2a", 0.1138, 0.9059, 0.8082], ["S", "2a", 0.3438, 0.4379, 0.9481], ["S", "2a", 0.4391, 0.622, 0.341]], "relaxed_in": "r²SCAN", "starting_structure": "a measured one from the Crystallography Open Database"}, "ground_state": {"method": "r²SCAN", "program": "our DFT code", "energy_above_hull_meV_per_atom": 21, "magnetic_order": "none"}, "notes_on_the_results": {"notes": ["VASP then ran HSE06 on three of the defect's structures and on the perfect cell, with the atoms held. Those are the states that were stable in r²SCAN or might become so, and the hybrid hasn't tested any other charge. The valence-band top is the perfect cell's highest level, moved by r²SCAN's step from its k-point to the true top, and the gap of 2.2 eV is HSE06's by our DFT code.", "A carrier is widely spread in the hybrid. In so small a cell its exchange with itself and the size correction then make its level too deep, so that isn't settled. In our tests such acceptors came out 0.15 to 0.35 eV deeper than measured.", "A charge of +1 isn't counted, since its last carriers are probably the band's own, which only so small a cell holds near the defect.", "As the Fermi level rises through the gap, the defect's charge seems to go from +1 to 0, then −1. (+1/0) isn't settled, and came out 0.01 eV above the valence-band top and 2.24 eV below the conduction-band bottom. (0/−1) isn't settled, and came out 0.45 eV above the valence-band top and 1.80 eV below the conduction-band bottom.", "Counting from the valence-band top, the study from r²SCAN's energies, in the same gap, has (0/−1) at 0.19 eV. Not all of that study's levels are settled.", "At a charge of −1, it has 3 S at 2.30 to 2.37 Å and 1 Cu at 2.43 Å, where As had 3 S at 2.25 to 2.32 Å. At a charge of 0, with one unpaired electron and 52% of the atoms' spin on two Cu, three S and one Ge, it has 3 S at 2.28 to 2.35 Å and 1 Cu at 2.44 Å, where As had 3 S at 2.25 to 2.32 Å. At a charge of +1, it has 3 S at 2.26 to 2.33 Å and 1 Cu at 2.44 Å, where As had 3 S at 2.25 to 2.32 Å.", "At a charge of +1, HSE06 leaves a force of 1.1 eV/Å, net of any in the perfect cell, on an atom, so that state might gain up to some tenths of an eV by relaxing. At a charge of +1 a carrier has a wide orbital, which in so small a cell gains up to 0.08 eV too much by exchange with itself, so it may be bound that much less."], "on_the_method": {"known_error": "Twenty donors' levels were 0.13 eV from measured ones on average, but the eight deeper than 0.1 eV were 0.3 off and the worst 1.2."}}, "run_times": {"this_property": ["Our DFT code, r²SCAN single point (20 atoms, 24 k-points): 24 s on 4 vCPUs (AMD EPYC).", "Our DFT code, HSE06 single point with band energies (20 atoms, 48 k-points, bands at 4 k-points): 4.7 min on 32 vCPUs (AMD EPYC).", "Our DFT code, r²SCAN single point with band energies (20 atoms, 48 k-points, bands at 4 k-points): 16 s on 4 vCPUs (AMD EPYC).", "Our DFT code, r²SCAN DFPT Γ-point phonons, permittivity and Born charges with their ground state (20 atoms, 60 k-points, further k-points of its own for the field's response): 3.3 min on 16 vCPUs (AMD EPYC).", "pydefect, finite-size charge corrections, 18 runs: 2 to 4 s each on 4 vCPUs, summing to 48 s.", "Its runs, timed or not, include those on the perfect crystal, and the semilocal search for the defect's structures."]}}